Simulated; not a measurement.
{"material": "amorphous SiO₂/largely crystalline HfO₂ with an oxide layer of 75% In and 25% La", "family": "dipole layers between amorphous silica and largely crystalline hafnia", "design": {"dopant": "La", "codopant": "In", "share": 75}, "added_cations_1e14_per_cm2": {"In": 5.44, "La": 1.81}, "method": "Learned potentials made this structure. NEP89 quenched the two films, and PET-MAD relaxed them, and then, with every mass set to 25 u, melted the middle of the stack at 5000 K, held it at 3200 K for 4.5 ps, cooled it to 1400 K in 9 ps and then to 100 K, and relaxed it. r²SCAN at 500 eV (PAW, Γ point, dipole correction) then relaxed it for up to 12 steps, towards 0.12 eV/Å. Atoms tagged 0 stayed where the potentials put them, and those tagged 2 moved as one body. The undoped stacks' and crystalline oxides' values were calculated beforehand in the DFT code, with the same PAW files. A threshold shift is the vacuum step of a blank, which is the same stack with a layer of HfO₂, less this stack's.", "check_against_measurements": "This method missed its check: for six elements, differences between mean shifts were 0.32 V off, where 0.25 was allowed and predicting no change gives 0.44. That supports a large change's direction, and not its size. The other quantities are unchecked. No measured shift was compared for In.", "limits": "There is no silicon channel, gate metal or fixed charge, and the layer was put at the interface by hand. The potentials have no explicit long-range electrostatics. PET-MAD's energies favour large dipoles more than r²SCAN's do, so it probably exaggerates differences between layers. The slab's free faces can set its gap. The melt's height is fixed by an assumed volume for each oxide, which the added thickness mostly repeats.", "note": "This is one small glass. Its step scatters from glass to glass by 0.6 to 1.2 V, depending on the layer, so only the mean of many is a prediction. A state's shares are as the DFT code divides it among the atoms, and another division would give other shares.", "zero_of_the_shifts": "The blank only adds HfO₂ to HfO₂, which should shift nothing, yet its vacuum step lies 0.26 ± 0.05 V from that of the stack with no layer, for an unknown cause. So the zero of these shifts is unsure by about that much, and those from the blank were mostly more negative than the measured ones. This layer's mean shift is negative from the blank and positive from the stack with no layer, so the calculation doesn't show which way it moves a threshold.", "threshold_shift_of_all_cells_V": {"mean": -0.252, "standard_error": 0.069, "cells": 127, "mean_from_the_stack_with_no_layer": 0.016}, "r2SCAN": {"vacuum_step_hafnia_less_silica_eV": -1.006, "slab_gap_eV": 3.201, "highest_filled_state_shares": {"O": 0.95, "Si": 0.0, "Hf": 0.05, "La": 0.0, "In": 0.0}, "lowest_empty_state_shares": {"O": 0.57, "Si": 0.02, "Hf": 0.06, "La": 0.02, "In": 0.34}, "threshold_shift_V": -0.283, "largest_force_left_eV_per_angstrom": 0.043, "dopants": {"In": {"effective_coordination_number": 4.82, "oxygen_bond_angstrom": 2.131, "share_of_its_oxygens_on_Si": 0.35, "share_of_its_oxygens_on_Hf": 0.65}, "La": {"effective_coordination_number": 4.03, "oxygen_bond_angstrom": 2.327, "share_of_its_oxygens_on_Si": 0.14, "share_of_its_oxygens_on_Hf": 0.57}}, "Si_O_Si_bridges": 42, "oxygens_on_one_Si": 12, "O_O_bonds": 0}, "structure_from_the_learned_potentials": {"cell_angstrom": [10.5, 10.5, 29.0], "elements": "O O O Si O Si Si Si Si O O O Si O O Si O O Si O Si O O Si O Si O Si O Si O O O O O Si O O Si O Si O O O O O O Si O O O O O O O Si O Si Si Si Si O Si O O O O O Si O O O O Hf O Hf Hf O O O O O O O O O Hf Hf O O O Hf O Hf O O O O Hf O Hf O O O Hf O Hf Hf O O O O Hf Hf Hf O Hf Hf O Hf O O O Hf Hf Hf O O O Hf O Hf O O O O O O O O Hf O O O O La O In O O O In O O In O O O O La In In O In", "tags": "10100111100101111100001100001000111111010101001000010001111010110101010022122122122221112121112222212211211121221221111211112212122111212111122211111111111111111111", "positions_angstrom": [[2.364, 4.866, 10.459], [8.64, 5.703, 7.469], [1.915, 9.736, 9.089], [5.654, 4.928, 6.659], [6.681, 10.021, 8.768], [5.384, 0.45, 8.69], [2.46, 6.553, 13.254], [2.446, 3.974, 11.843], [1.417, 4.709, 9.137], [6.353, 4.644, 8.105], [8.553, 8.902, 7.35], [1.106, 3.045, 11.914], [1.719, 0.686, 8.45], [9.598, 1.758, 10.805], [6.808, 6.015, 11.448], [9.281, 0.232, 11.259], [4.335, 9.758, 8.29], [10.472, 10.136, 12.202], [2.967, 1.622, 5.881], [2.766, 3.223, 5.57], [8.082, 9.222, 8.848], [2.188, 3.916, 7.938], [7.664, 7.79, 9.573], [0.441, 2.539, 10.521], [8.873, 7.211, 5.322], [7.969, 4.474, 8.316], [9.904, 9.843, 5.31], [2.728, 4.519, 6.523], [7.896, 3.81, 12.465], [0.227, 0.651, 5.851], [0.451, 7.987, 6.691], [4.494, 1.259, 5.387], [5.932, 3.563, 10.749], [9.14, 9.919, 9.846], [8.211, 4.508, 9.887], [3.176, 8.778, 8.847], [1.52, 1.644, 9.717], [5.81, 8.44, 11.41], [8.563, 2.838, 5.928], [6.863, 3.346, 15.062], [8.208, 5.837, 5.898], [4.953, 1.165, 10.092], [2.876, 1.287, 7.475], [5.752, 1.633, 12.594], [8.455, 3.114, 7.542], [5.592, 3.574, 5.794], [2.481, 4.911, 13.172], [9.53, 8.482, 6.137], [0.432, 0.506, 7.466], [6.58, 5.996, 5.851], [1.726, 0.815, 5.188], [1.211, 7.127, 12.449], [4.114, 5.325, 6.785], [0.811, 6.047, 8.477], [7.326, 1.817, 5.512], [7.198, 7.542, 11.099], [3.918, 9.56, 12.654], [6.204, 2.687, 16.385], [4.19, 8.256, 11.707], [1.43, 6.865, 7.225], [5.076, 2.3, 11.291], [1.761, 5.754, 6.074], [7.22, 4.448, 11.168], [0.156, 3.813, 9.578], [8.563, 4.352, 5.242], [3.902, 6.928, 12.555], [5.712, 1.647, 7.626], [3.53, 8.123, 10.268], [5.797, 2.002, 6.055], [8.158, 8.254, 12.147], [2.737, 7.598, 7.856], [9.898, 2.016, 5.547], [8.232, 2.994, 21.998], [9.706, 9.993, 23.383], [2.294, 2.852, 17.988], [9.708, 2.993, 23.383], [1.869, 8.242, 22.28], [6.853, 8.237, 20.184], [0.502, 4.741, 23.75], [2.982, 6.492, 21.995], [4.711, 2.063, 16.209], [5.703, 6.494, 21.801], [8.561, 1.244, 23.811], [3.31, 4.743, 23.809], [8.23, 6.496, 21.999], [10.225, 1.444, 18.555], [8.231, 1.074, 18.624], [3.299, 1.038, 17.197], [0.501, 8.243, 23.753], [9.111, 6.712, 14.293], [5.702, 9.993, 21.802], [5.476, 10.027, 19.739], [0.156, 9.078, 14.782], [8.214, 8.201, 18.526], [0.455, 2.992, 21.795], [5.75, 1.242, 23.758], [2.984, 2.993, 21.994], [8.561, 8.245, 23.812], [4.456, 2.992, 23.385], [6.117, 3.797, 17.591], [7.119, 1.244, 22.287], [3.308, 1.244, 23.808], [5.649, 8.676, 14.624], [1.635, 1.149, 20.218], [7.121, 4.744, 22.285], [9.051, 9.897, 19.488], [5.505, 6.518, 19.61], [0.573, 9.996, 19.524], [0.453, 9.992, 21.796], [7.948, 2.97, 19.041], [0.453, 6.493, 21.796], [8.562, 4.746, 23.81], [6.482, 9.843, 16.131], [7.117, 8.244, 22.288], [1.871, 4.741, 22.28], [4.576, 1.231, 18.931], [0.433, 6.411, 19.591], [0.839, 2.903, 19.495], [1.605, 6.354, 17.872], [4.453, 9.992, 23.386], [1.523, 8.194, 20.116], [7.164, 1.42, 16.903], [4.506, 4.556, 19.701], [8.216, 4.926, 18.469], [1.87, 1.243, 22.279], [9.706, 6.493, 23.382], [6.811, 9.869, 18.233], [5.75, 4.742, 23.755], [10.163, 4.444, 18.868], [4.454, 6.492, 23.385], [5.705, 2.992, 21.801], [7.792, 2.151, 13.598], [6.88, 4.868, 20.17], [8.81, 5.547, 16.669], [3.308, 8.243, 23.807], [2.054, 10.013, 18.045], [0.501, 1.244, 23.75], [6.842, 1.15, 20.197], [2.408, 0.424, 15.273], [1.745, 4.77, 20.142], [5.867, 3.074, 19.613], [2.981, 9.993, 21.996], [8.23, 9.994, 21.999], [5.749, 8.243, 23.76], [2.529, 7.235, 14.766], [7.258, 6.237, 15.236], [7.932, 0.486, 12.106], [2.923, 8.123, 18.218], [4.207, 6.498, 17.94], [7.037, 0.443, 14.583], [8.963, 6.537, 19.533], [3.525, 9.144, 14.763], [7.901, 8.44, 16.44], [9.614, 1.893, 14.198], [6.185, 10.031, 12.891], [4.417, 9.753, 16.749], [3.649, 2.917, 11.735], [4.363, 8.384, 19.699], [6.847, 6.593, 18.121], [0.117, 7.162, 16.02], [0.542, 0.499, 14.239], [10.025, 8.131, 12.982], [10.288, 8.181, 18.183], [3.037, 4.811, 18.274]]}, "structure_after_r2SCAN": {"cell_angstrom": [10.5, 10.5, 29.0], "elements": "O O O Si O Si Si Si Si O O O Si O O Si O O Si O Si O O Si O Si O Si O Si O O O O O Si O O Si O Si O O O O O O Si O O O O O O O Si O Si Si Si Si O Si O O O O O Si O O O O Hf O Hf Hf O O O O O O O O O Hf Hf O O O Hf O Hf O O O O Hf O Hf O O O Hf O Hf Hf O O O O Hf Hf Hf O Hf Hf O Hf O O O Hf Hf Hf O O O Hf O Hf O O O O O O O O Hf O O O O La O In O O O In O O In O O O O La In In O In", "tags": "10100111100101111100001100001000111111010101001000010001111010110101010022122122122221112121112222212211211121221221111211112212122111212111122211111111111111111111", "positions_angstrom": [[2.377, 4.818, 10.448], [8.64, 5.703, 7.469], [1.946, 9.744, 9.093], [5.654, 4.928, 6.659], [6.681, 10.021, 8.768], [5.378, 0.433, 8.662], [2.531, 6.45, 13.178], [2.468, 3.899, 11.81], [1.413, 4.701, 9.134], [6.353, 4.644, 8.105], [8.553, 8.902, 7.35], [1.108, 3.013, 11.906], [1.719, 0.686, 8.45], [9.602, 1.725, 10.836], [6.817, 5.946, 11.418], [9.315, 0.173, 11.232], [4.345, 9.745, 8.221], [10.482, 10.033, 12.166], [2.967, 1.622, 5.881], [2.766, 3.223, 5.57], [8.082, 9.222, 8.848], [2.188, 3.916, 7.938], [7.688, 7.769, 9.548], [0.429, 2.525, 10.52], [8.873, 7.211, 5.322], [7.969, 4.474, 8.316], [9.904, 9.843, 5.31], [2.728, 4.519, 6.523], [7.854, 3.767, 12.512], [0.227, 0.651, 5.851], [0.451, 7.987, 6.691], [4.494, 1.259, 5.387], [5.953, 3.482, 10.733], [9.18, 9.899, 9.804], [8.22, 4.448, 9.89], [3.194, 8.782, 8.819], [1.506, 1.636, 9.715], [5.839, 8.361, 11.342], [8.563, 2.838, 5.928], [6.892, 3.07, 15.038], [8.208, 5.837, 5.898], [4.93, 1.106, 10.072], [2.876, 1.287, 7.475], [5.766, 1.542, 12.561], [8.455, 3.114, 7.542], [5.592, 3.574, 5.794], [2.55, 4.815, 13.147], [9.53, 8.482, 6.137], [0.432, 0.506, 7.466], [6.58, 5.996, 5.851], [1.726, 0.815, 5.188], [1.315, 7.052, 12.345], [4.114, 5.325, 6.785], [0.811, 6.047, 8.477], [7.326, 1.817, 5.512], [7.225, 7.47, 11.065], [3.936, 9.462, 12.598], [6.215, 2.332, 16.313], [4.22, 8.174, 11.647], [1.43, 6.865, 7.225], [5.085, 2.224, 11.271], [1.761, 5.754, 6.074], [7.226, 4.376, 11.169], [0.152, 3.805, 9.581], [8.563, 4.352, 5.242], [3.966, 6.82, 12.465], [5.712, 1.647, 7.626], [3.565, 8.089, 10.21], [5.797, 2.002, 6.055], [8.187, 8.138, 12.137], [2.737, 7.598, 7.856], [9.898, 2.016, 5.547], [8.265, 2.56, 21.87], [9.739, 9.559, 23.254], [2.316, 2.45, 17.878], [9.741, 2.559, 23.255], [1.902, 7.809, 22.151], [6.898, 7.823, 20.049], [0.535, 4.307, 23.622], [3.015, 6.059, 21.867], [4.734, 1.712, 16.112], [5.736, 6.061, 21.673], [8.594, 0.811, 23.683], [3.342, 4.309, 23.681], [8.263, 6.062, 21.871], [10.264, 1.031, 18.427], [8.276, 0.671, 18.511], [3.32, 0.698, 17.14], [0.534, 7.81, 23.625], [9.269, 6.406, 14.094], [5.735, 9.56, 21.674], [5.529, 9.601, 19.615], [0.158, 8.857, 14.72], [8.248, 7.793, 18.379], [0.488, 2.559, 21.667], [5.783, 0.809, 23.63], [3.017, 2.56, 21.866], [8.594, 7.812, 23.683], [4.489, 2.558, 23.257], [6.149, 3.424, 17.524], [7.152, 0.811, 22.158], [3.341, 0.81, 23.68], [5.691, 8.466, 14.468], [1.669, 0.73, 20.086], [7.154, 4.31, 22.157], [9.095, 9.48, 19.366], [5.557, 6.098, 19.485], [0.607, 9.578, 19.397], [0.486, 9.558, 21.668], [7.989, 2.558, 18.933], [0.486, 6.06, 21.668], [8.595, 4.312, 23.682], [6.552, 9.516, 16.011], [7.15, 7.811, 22.16], [1.904, 4.308, 22.151], [4.625, 0.838, 18.846], [0.464, 5.986, 19.462], [0.86, 2.487, 19.382], [1.636, 5.939, 17.735], [4.486, 9.559, 23.258], [1.562, 7.772, 19.982], [7.172, 1.061, 16.826], [4.54, 4.141, 19.599], [8.248, 4.519, 18.322], [1.903, 0.81, 22.151], [9.739, 6.06, 23.254], [6.865, 9.466, 18.103], [5.783, 4.309, 23.627], [10.182, 4.027, 18.753], [4.486, 6.058, 23.257], [5.738, 2.559, 21.673], [7.818, 1.982, 13.534], [6.928, 4.46, 20.037], [8.872, 5.207, 16.532], [3.341, 7.809, 23.679], [2.115, 9.601, 17.921], [0.534, 0.81, 23.622], [6.897, 0.719, 20.077], [2.417, 0.199, 15.227], [1.782, 4.347, 20.009], [5.898, 2.654, 19.509], [3.014, 9.56, 21.867], [8.263, 9.56, 21.87], [5.782, 7.809, 23.632], [2.59, 7.075, 14.703], [7.396, 5.859, 14.969], [7.927, 0.383, 12.02], [2.975, 7.708, 18.09], [4.257, 6.085, 17.834], [7.09, 0.239, 14.507], [9.003, 6.132, 19.392], [3.579, 8.965, 14.698], [7.946, 8.073, 16.29], [9.63, 1.707, 14.148], [6.184, 9.926, 12.823], [4.49, 9.424, 16.654], [3.66, 2.838, 11.702], [4.409, 7.97, 19.581], [6.889, 6.186, 17.994], [0.174, 6.848, 15.901], [0.544, 0.291, 14.235], [10.082, 7.976, 12.888], [10.325, 7.783, 18.05], [3.077, 4.406, 18.159]]}, "run_times": ["melt and quench of 2 cells with the learned potential PET-MAD, 64 runs (164 atoms): 2,007 to 5,425 s each on 4 vCPUs (AMD EPYC, Intel Xeon).", "r²SCAN relaxation, 127 runs (164 atoms): 134 to 1,088 s each on 16 vCPUs (AMD EPYC, Intel Xeon).", "HSE06 single point, 4 runs (164 atoms): 428 to 749 s each on 16 vCPUs (AMD EPYC)."]}